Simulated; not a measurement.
{"formula": "RbTiSbO4", "space_group": "P2_1/m", "property": "refractive index and optical absorption", "method": {"name": "r²SCAN by independent particles, moved to HSE06's gap, without excitons, local fields, phonons or spin–orbit coupling", "program": "dft", "known_error": "In our tests on 54 crystals with direct gaps over 1.2 eV, it missed the refractive index measured below the gap by 3% on average, while Abbe numbers were about a quarter too high, and absorption near the edge was often only half the measured."}, "notes": ["If p, d or f levels of Sb form a band edge, spin–orbit coupling mixes them, which can brighten a weak or forbidden transition, though not one that parity forbids, and can shrink the spread between polarisations.", "The onsets share the error of HSE06's gap. In our tests on 35 oxides of early transition metals to which it gave over 4 eV, HSE06's gap was always wider than the measured one, mostly an edge of absorption, by 1.0 eV on average.", "Coordinates of k are in the reciprocal axes of the conventional cell.", "The remaining notes are on the crystal's structure and ground state.", "In a wide-gap oxide of Ti, V, Nb, Ta, Mo or W, the gap in r²SCAN is typically 0 to 15% below the measured edge of absorption, by our tests."], "values": {"refractive_index_at_long_wavelengths": 1.9, "electronic_permittivity": 3.59, "refractive_index_at_589_nm": 1.95, "refractive_index_at_589_nm_by_polarisation": {"at 12° from a": 1.88, "along b": 1.96, "at 11° from c": 2.02}, "birefringence_at_long_wavelengths": 0.122, "birefringence_at_589_nm": 0.141, "abbe_number": 21, "onset_of_direct_absorption_at_1_per_μm_eV": 4.38, "onset_above_band_gap_eV": 0.22, "onset_of_direct_absorption_at_10_per_μm_eV": 4.39, "direct_absorption_at_589_nm_per_μm": 0, "efficiency_of_an_ideal_solar_cell_0.5_μm_thick_by_direct_absorption_percent": 0.0}, "structure": {"cell": {"a": 6.728, "b": 5.995, "c": 7.174, "beta": 113.2}, "sites": [["Rb", "2e", 0.18, 0.25, 0.4716], ["Ti", "2e", 0.5849, 0.25, 0.2733], ["Sb", "2e", 0.7862, 0.25, 0.857], ["O", "2e", 0.7527, 0.25, 0.1299], ["O", "2e", 0.774, 0.25, 0.5287], ["O", "4f", 0.4215, 0.5046, 0.2397]], "relaxed_in": "r²SCAN", "starting_structure": "a calculated one from the Alexandria database"}, "ground_state": {"method": "r²SCAN", "program": "dft", "energy_above_hull_meV_per_atom": 50, "magnetic_order": "none"}, "notes_on_the_results": {"notes": ["Every transition is moved up by 0.73 eV, which makes the least direct gap 4.38 eV, as in HSE06. The band gap in HSE06 is 4.16 eV, and without phonons nothing is absorbed between the two.", "The transition across r²SCAN's least direct gap, at a point near k = (0.45, 0.27, 0.01), is weak: its Kane energy 2|p|²/m is 0.86 eV, as a mean over polarisations. The first transition at that point whose mean Kane energy is 1 eV or more lies 1.41 eV higher. But absorption is strong just above that gap, so the transition across the least direct gap doesn't describe the edge.", "Some polarisation reaches 1 per μm at 4.38 eV, and at 4.82 eV all of them do, a spread of 0.44 eV. The first polarisation lies along b and the last at 26° from a, 90° apart.", "Up to 11 eV, the mean ε₂, smoothed by 0.1 eV, has peaks of 2.8 at 4.6 eV, 5.2 at 6.7 eV and 4.1 at 8.8 eV."]}, "run_times": {"this_property": ["HSE06 single point with band energies (14 atoms, 24 k-points, bands at 6 k-points): 18 s on 16 vCPUs (Intel Xeon).", "r²SCAN single point with independent-particle optics (14 atoms, 72 k-points, 36-point k-mesh for the optics, 123 bands, k·p interpolation between the k-points): 57 s on 4 vCPUs (Intel Xeon).", "r²SCAN single point with independent-particle optics (14 atoms, 72 k-points, 1 k-point for the optics, 39 empty bands): 35 s on 4 vCPUs (Intel Xeon).", "Together these used 11 vCPU-minutes."]}}